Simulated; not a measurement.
{"formula": "ZnSnAsP", "space_group": "I2_12_12_1", "property": "surface energy and band edges", "of": {"face": "(2 1 1)", "terminations": ["Sn, with P at 0.28 Å, Zn at 0.65 Å and As at 0.80 Å beneath it as cut", "As, with Sn at 0.45 Å beneath it as cut"]}, "method": {"name": "r²SCAN on a slab", "program": "dft"}, "notes": ["The cut breaks 3.9 Zn–As (2.46 Å), 2.6 Sn–P (2.54 Å), 2.6 Zn–P (2.38 Å) and 1.3 Sn–As (2.60 Å) bonds per nm², for the two new faces together.", "The slab's two sides differ, so its energy and stress are their means, and any pair of numbers is in the order of the terminations.", "The slab is bare and stoichiometric. A learned potential (PET-OMat) chose its cut.", "The values leave out spin–orbit coupling."], "caution": "Some of these results are doubtful; see the notes after them.", "structure": {"cell": {"a": 5.737, "b": 5.766, "c": 11.557}, "sites": [["Zn", "4c", 0, 0.25, 0.1164], ["Sn", "4c", 0, 0.25, 0.6236], ["As", "4a", 0.779, 0, 0.25], ["P", "4b", 0.25, 0.0169, 0]], "relaxed_in": "r²SCAN", "starting_structure": "a calculated one, made by putting other elements into a structure from the Materials Project or the Crystallography Open Database and relaxing it with the learned potential PET-OMat", "slab": {"atoms": 56, "thickness_A": 17.5, "surface_cell": {"a": 7.07, "b": 10.79, "gamma": 89.8}}}, "values": {"mean_surface_energy_J_per_m2": null, "ionisation_energy_eV": null, "electron_affinity_eV": null}, "ground_state": {"method": "r²SCAN", "program": "dft", "energy_above_hull_meV_per_atom": 5, "magnetic_order": "none"}, "notes_on_the_results": {"notes": ["As cut, the slab has an electric field inside, from a polar cut or from charge that passes between its sides, and it wasn't relaxed. Another termination of this face needn't have one. Such a field tilts a slab's levels, and makes its energy depend on its thickness. So its figures are unreliable, and none is given as a value.", "The remaining notes are on the crystal's structure and ground state.", "At its size, the gap in r²SCAN is typically 20 to 40% too narrow, by our tests, and can be under half the real one."], "on_the_method": {"known_error": "None applies, since it gives no value."}}, "run_times": {"this_property": ["The learned potential PET-OMat, first guess at the structure, which DFT may not use (8 atoms): 8 s on 4 vCPUs (Intel Xeon).", "The learned potential PET-OMat, screening and relaxations of candidate slabs, 4 runs (at most 128 atoms): from 44 s (1 face) to 5.2 min (14 faces) on 16 vCPUs, summing to 8.6 min.", "r²SCAN single point, 34 runs: from 14 s (24 atoms, 12 k-points, cell with vacuum) to 8.8 min (112 atoms, 24 k-points, cell with vacuum) on 16 vCPUs (AMD EPYC), summing to 57 min.", "r²SCAN single point, 7 runs: from 19 s (8 atoms, 140 k-points) to 91 s (16 atoms, 84 k-points) on 4 vCPUs (AMD EPYC), summing to 5.0 min.", "r²SCAN relaxation in a fixed cell, 11 runs (cell with vacuum): from 38 s (24 atoms, 16 k-points, 6 steps) to 2.6 min (64 atoms, 12 k-points, 8 steps) on 16 vCPUs (AMD EPYC), summing to 19 min.", "r²SCAN single point with band energies, 4 runs (64 atoms, cell with vacuum): from 1.9 min to 2.4 min (both of those: 12 k-points, bands at 17 k-points) on 16 vCPUs (AMD EPYC), summing to 8.6 min.", "r²SCAN single point with band energies, 2 runs (8 atoms, bands at 1 k-point): 9 s (75 k-points) and 10 s (5×5×5 k-mesh) on 4 vCPUs (AMD EPYC).", "HSE06 single point with band energies (8 atoms, 75 k-points, bands at 1 k-point): 19 s on 16 vCPUs (AMD EPYC).", "HSE06 single point, 4 runs (cell with vacuum): from 11 min (24 atoms, 12 k-points) to 76 min (48 atoms, 6 k-points) on 16 vCPUs (AMD EPYC), summing to 3.2 h.", "HSE06 single point (48 atoms, 6 k-points, cell with vacuum): 31 min on 32 vCPUs (AMD EPYC).", "Together these used 92 vCPU-hours.", "These runs were for 8 cuts of its faces together."]}}